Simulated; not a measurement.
{"formula": "TlNi2S3", "space_group": "R-3m", "property": "refractive index and optical absorption", "method": {"name": "r²SCAN by independent particles, moved to HSE06's gap, without excitons, local fields, phonons or spin–orbit coupling", "program": "dft", "known_error": "In our tests on 54 crystals with direct gaps over 1.2 eV, it missed the refractive index measured below the gap by 3% on average, while Abbe numbers were about a quarter too high, and absorption near the edge was often only half the measured."}, "notes": ["If p, d or f levels of Tl form a band edge, spin–orbit coupling mixes them, which can brighten a weak or forbidden transition, though not one that parity forbids.", "The onsets share the error of HSE06's gap. In our tests on eight compounds of Cr, Fe, Co or Ni without moments, HSE06's gap was always wider than the measured one, by 0.5 to 2.3 eV, about as much as it lay above plain r²SCAN's.", "Coordinates of k are in the reciprocal axes of the conventional cell."], "caution": "The crystal's structure or ground state is in some doubt; see the notes after the results.", "values": {"refractive_index_at_long_wavelengths": 3.65, "electronic_permittivity": 13.3, "refractive_index_at_589_nm": 4.36, "refractive_index_at_589_nm_by_polarisation": {"across c": 4.33, "along c": 4.42}, "birefringence_at_long_wavelengths": 0.518, "birefringence_at_589_nm": 0.09, "abbe_number": null, "onset_of_direct_absorption_at_1_per_μm_eV": 1.35, "onset_above_band_gap_eV": 0.1, "onset_of_direct_absorption_at_10_per_μm_eV": 1.64, "direct_absorption_at_589_nm_per_μm": 41, "efficiency_of_an_ideal_solar_cell_0.5_μm_thick_by_direct_absorption_percent": 30.3}, "structure": {"cell": {"a": 6.621, "c": 18.527}, "sites": [["Tl", "6c", 0, 0, 0.2068], ["Ni", "3a", 0, 0, 0], ["Ni", "9e", 0.5, 0, 0], ["S", "18h", 0.1628, 0.8372, 0.606]], "relaxed_in": "r²SCAN", "starting_structure": "a calculated one from the Alexandria database"}, "ground_state": {"method": "r²SCAN", "program": "dft", "energy_above_hull_meV_per_atom": 0, "magnetic_order": "none"}, "notes_on_the_results": {"notes": ["Every transition is moved up by 0.65 eV, which makes the least direct gap 1.35 eV, as in HSE06. The band gap in HSE06 is 1.25 eV, and without phonons nothing is absorbed between the two.", "The transition across r²SCAN's least direct gap, at the zone-boundary point k = (0, 0.5, 1), is weak: its Kane energy 2|p|²/m is 0.35 eV, as a mean over polarisations (0.40 across c and 0.24 along c). The first transition at that point whose mean Kane energy is 1 eV or more lies 1.60 eV higher.", "The polarisations' onsets lie close together: their spread, from where one reaches 1 per μm to where all do, is 0.01 eV.", "Up to 8 eV, the mean ε₂, smoothed by 0.1 eV, has a peak of 18 at 2.5 eV.", "Light of 589 nm lies above the direct gap, so the index there is the real part of a complex one, which we haven't tested and which can change fast with the wavelength. The mean index doesn't rise from 656 nm to 486, where it is 4.38 and 3.77, so it has no Abbe number.", "Sunlight (AM1.5G) offers 37.5 mA/cm² above the band gap of 1.25 eV, of which a film 500 nm thick on a mirror, with no reflection at its front, absorbs 34.5 by direct transitions. With only the radiative loss of a perfect absorber with that gap, a film's efficiency would be 30.3%.", "The remaining notes are on the crystal's structure and ground state.", "Without spin–orbit coupling, a narrow gap in r²SCAN of a compound of Sb, Te, Hg or Tl can be too wide as well as too narrow."]}, "run_times": {"this_property": ["HSE06 single point with band energies (12 atoms, 4×4×4 k-mesh, bands at 4 k-points): 44 s on 16 vCPUs (Intel Xeon).", "r²SCAN single point with independent-particle optics (12 atoms, 162 k-points, 81-point k-mesh for the optics, 133 bands, k·p interpolation between the k-points): 73 s on 4 vCPUs (Intel Xeon).", "r²SCAN single point with independent-particle optics (12 atoms, 162 k-points, 1 k-point for the optics, 38 empty bands): 26 s on 4 vCPUs (Intel Xeon).", "Together these used 18 vCPU-minutes."]}}